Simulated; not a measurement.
{"formula": "Zr5Ti7O24", "space_group": "Pc", "property": "vacancy", "of": {"defect": "O vacancy", "site": ["O", "2a", 0.2263, 0.1692, 0.3536], "charge": 0}, "method": {"name": "r²SCAN supercell, relaxed in a fixed cell", "program": "dft", "known_error": "In 25 pure metals the vacancy's energy was 0.3 eV from the measured one on average and up to 1.1 eV off, and O's in twelve oxides 0.8 eV and up to 1.9; no alloy or metallic compound was checked, and of magnetic compounds only two oxides, whose O vacancies were 0.3 and 0.9 eV too high."}, "notes": ["It is in a supercell of 144 atoms that repeats every 10.7 Å.", "In the compound the chemical potential of O is at most its element's, and wherever it is lower, the vacancy costs less by as much.", "Only the neutral defect was calculated, though in a crystal with a gap a charged one may cost less.", "An element's sites are numbered in the order in which the structure lists them.", "The remaining notes are on the crystal's structure and ground state.", "In a wide-gap oxide of Ti, V, Nb, Ta, Mo or W, the gap in r²SCAN is typically 0 to 15% below the measured edge of absorption, by our tests."], "structure": {"cell": {"a": 5.352, "b": 14.392, "c": 11.375, "beta": 118.16}, "sites": [["Zr", "2a", 0, 0.0793, 0], ["Zr", "2a", -0.0001, 0.2516, 0.466], ["Zr", "2a", 0.2874, 0.2568, 0.2207], ["Zr", "2a", 0.4994, 0.2549, 0.9707], ["Zr", "2a", 0.7786, 0.251, 0.7159], ["Ti", "2a", 0.2982, 0.4179, 0.6835], ["Ti", "2a", 0.3534, 0.0835, 0.7489], ["Ti", "2a", 0.4155, 0.4204, 0.4347], ["Ti", "2a", 0.4724, 0.0847, 0.4928], ["Ti", "2a", 0.8022, 0.4223, 0.1843], ["Ti", "2a", 0.8403, 0.0845, 0.2418], ["Ti", "2a", 0.9175, 0.419, 0.9337], ["O", "2a", 0.0141, 0.3302, 0.6259], ["O", "2a", 0.0565, 0.34, 0.328], ["O", "2a", 0.072, 0.0065, 0.1698], ["O", "2a", 0.0834, 0.3317, 0.8738], ["O", "2a", 0.0777, 0.0225, 0.4038], ["O", "2a", 0.1894, 0.4887, 0.5177], ["O", "2a", 0.1939, 0.1678, 0.8156], ["O", "2a", 0.198, 0.4902, 0.2686], ["O", "2a", 0.2263, 0.1692, 0.3536], ["O", "2a", 0.2847, 0.1814, 0.065], ["O", "2a", 0.3235, 0.1621, 0.6029], ["O", "2a", 0.4477, 0.3372, 0.5779], ["O", "2a", 0.5115, 0.3382, 0.1253], ["O", "2a", 0.5539, 0.3383, 0.8287], ["O", "2a", 0.5504, 0.0024, 0.6509], ["O", "2a", 0.5774, 0.0079, 0.909], ["O", "2a", 0.5922, 0.3347, 0.3775], ["O", "2a", 0.6928, 0.4904, 0.0182], ["O", "2a", 0.6956, 0.4869, 0.7674], ["O", "2a", 0.6945, 0.1738, 0.3105], ["O", "2a", 0.7139, 0.1636, 0.8478], ["O", "2a", 0.7669, 0.1699, 0.5606], ["O", "2a", 0.8276, 0.1657, 0.1039], ["O", "2a", 0.9457, 0.339, 0.0776]], "relaxed_in": "r²SCAN", "starting_structure": "a calculated one from the Materials Project"}, "values": {"formation_energy_with_its_atom_put_in_its_element_eV": 5.57, "the_same_with_no_atom_moved_eV": 5.83, "element_as": "O₂ molecules", "change_of_net_moment_muB": 0.0}, "ground_state": {"method": "r²SCAN", "program": "dft", "energy_above_hull_meV_per_atom": 13, "magnetic_order": "none"}, "notes_on_the_results": {"notes": ["Of the sites that DFT relaxed, the cheapest is O9.", "Relaxing moves the nearest atoms: 2 Ti by 0.02 Å outwards; 1 Zr by 0.03 Å outwards.", "The crystal's gap in r²SCAN is 3.58 eV, and the vacancy leaves 2.0 electrons in it, about 2.9 eV above the valence band.", "A learned potential (PET-OMat) gave DFT its first guesses, and found no other low minimum by pushing the atoms around this vacancy. Also relaxed: O14, 0.10 eV higher (its largest move is O's 0.19 Å and its highest filled level lies about 2.7 eV above the valence band); O11, 0.16 eV higher (its largest move is O's 0.16 Å and its highest filled level lies about 2.7 eV above the valence band); O24, 0.17 eV higher (its largest move is O's 0.14 Å and its highest filled level lies about 2.7 eV above the valence band); O2, 0.17 eV higher; O12, 0.20 eV higher; O5, 0.21 eV higher; O21, 0.29 eV higher; O23, 0.38 eV higher; O13 from the undistorted crystal, 0.39 eV higher; O20, 0.40 eV higher; O15, 0.43 eV higher; O19, 0.46 eV higher; and 15 more."]}, "run_times": {"this_property": ["Choice of a supercell: 1 s on 16 vCPUs (Intel Xeon).", "The learned potential PET-OMat, relaxations of a supercell with a vacancy (143 atoms, 24 defect positions): 12 min on 16 vCPUs (AMD EPYC).", "r²SCAN relaxation in a fixed cell, 40 runs (4 k-points): from 54 s (144 atoms, 5 steps) to 15 min (143 atoms, spin-polarised, 10 steps) on 16 vCPUs, summing to 1.7 h.", "r²SCAN single point, 100 runs: from 13 s (72 atoms, 8 k-points) to 5.1 min (143 atoms, 4 k-points, spin-polarised) on 16 vCPUs, summing to 2.4 h.", "Together these used 69 vCPU-hours.", "Its runs, timed or not, include those on the perfect crystal, but not any shared ones behind its element's energy."]}}